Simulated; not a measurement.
{"formula": "Cs2BaCaBr6", "space_group": "Pmmn", "property": "relaxed structure and formation energy", "method": {"name": "r²SCAN+rVV10", "program": "dft"}, "notes": ["A learned potential took the relaxation's first steps, and DFT finished it. No distortion of lower symmetry was looked for, except any that an order of spins or orbitals brings, so the crystal may be unstable against one.", "The hull is built from a list of measured and predicted phases of these elements, in the same method. Most of those were relaxed by a learned potential and then loosely by DFT, which in a few left the potential's cell as it was.", "A label such as Br1 counts that element's sites, in the structure's order.", "The formation energy is relative to bcc Cs, bcc Ba, fcc Ca and solid Br₂.", "Our list of phases has no other structure of this formula, so none was compared.", "The gap of a halide in r²SCAN+rVV10 is typically 25 to 35% too narrow, by our tests."], "structure": {"origin_choice": 2, "cell": {"a": 8.185, "b": 11.825, "c": 8.673}, "sites": [["Cs", "4e", 0.25, 0.0234, 0.2082], ["Ba", "2a", 0.25, 0.25, 0.7206], ["Ca", "2b", 0.25, 0.75, 0.7743], ["Br", "4e", 0.25, 0.5102, 0.7796], ["Br", "4f", 0.0037, 0.25, 0.4471], ["Br", "4f", 0.5109, 0.25, 0.986]], "relaxed_in": "r²SCAN+rVV10", "before_relaxation": {"source": "a calculated one from the Alexandria database", "space_group": "Pmmn", "origin_choice": 2, "cell": {"a": 8.375, "b": 12.08, "c": 8.817}, "sites": [["Cs", "4e", 0.25, 0.029, 0.205], ["Ba", "2a", 0.25, 0.25, 0.7218], ["Ca", "2b", 0.25, 0.75, 0.7724], ["Br", "4e", 0.25, 0.5105, 0.7785], ["Br", "4f", 0.0041, 0.25, 0.4475], ["Br", "4f", 0.5111, 0.25, 0.9876]]}}, "values": {"formation_energy_eV_per_atom": -2.243, "energy_above_hull_meV_per_atom": 66, "cohesive_energy_eV_per_atom": 3.73, "band_gap_eV": 4.81, "gap_is_direct": true, "least_direct_gap_eV": 4.81, "density_g_per_cm3": 3.65, "volume_Å3_per_atom": 41.97, "magnetic_order": "none", "dimensions_of_bonding": 3, "is_polar": false, "nearest_neighbours_Å": {"Ca–Br": 2.83, "Ba–Br": 3.11, "Cs–Br": 3.74}, "neighbours": {"Cs": "9 Br at 3.74 to 4.14 Å [3 more Br at 4.87 to 4.97 Å]", "Ba": "6 Br (2 at 3.11, 2 at 3.12 and 2 at 3.14 Å) [BaBr₆ octahedron, angles 81 to 97°]", "Ca": "6 Br (2 at 2.83, 2 at 2.84 and 2 at 2.86 Å) [CaBr₆ octahedron, angles 87 to 94°]", "Br1": "1 Ca at 2.84 Å, 1 Ba at 3.12 Å and 3 Cs (1 at 3.74 and 2 at 4.10 Å)", "Br2": "1 Ca at 2.83 Å, 1 Ba at 3.11 Å and 2 Cs at 3.94 Å", "Br3": "1 Ca at 2.86 Å, 1 Ba at 3.14 Å and 4 Cs (2 at 3.93 and 2 at 4.14 Å)"}, "lowest_mixture_of_other_formulas": [{"formula": "CsCaBr3", "space_group": "I4/mcm", "share_of_atoms": 0.5, "formation_energy_eV_per_atom": -2.256, "structure_is_by_analogy": true}, {"formula": "CsBa2Br5", "space_group": "P2_1/c", "share_of_atoms": 0.4, "formation_energy_eV_per_atom": -2.438, "structure_is_from": "the Materials Project"}, {"formula": "CsBr", "space_group": "Pm-3m", "share_of_atoms": 0.1, "formation_energy_eV_per_atom": -2.06, "structure_is_from": "the Materials Project"}], "energy_above_that_mixture_meV_per_atom": 66}, "notes_on_the_results": {"notes": ["Through its 6 Br, Ba shares corners with 6 Ca. Through its 6 Br, Ca shares corners with 6 Ba. That count leaves out Cs.", "No moments survive from a start with parallel spins.", "The band gap is direct, at Γ."], "on_the_method": {"known_error": "On compounds with a large volume per atom in our tests, it missed measured formation enthalpies by 0.06 eV per atom and volumes by 1.7% on average. Its competing phases and elements may have used any of our builds. Put on one zero, their energies agreed within 0.13 meV per atom in nine of ten, but about one magnetic run in fifty ended in another state."}}, "run_times": {"relaxation_and_ground_state": ["The learned potential PET-MAD, first guess at the structure, which DFT may not use (20 atoms): 11 s on 4 vCPUs (AMD EPYC).", "r²SCAN+rVV10 single point (20 atoms, 18 k-points, spin-polarised): 8 s on 16 vCPUs (AMD EPYC).", "r²SCAN+rVV10 relaxation, 2 runs (20 atoms): 19 s (72 k-points, 2 steps) and 23 s (18 k-points, 6 steps) on 16 vCPUs (Intel Xeon).", "r²SCAN+rVV10 single point with band energies, 2 runs (20 atoms, 18 k-points): 18 s (bands at 18 k-points) and 29 s (bands at 47 k-points) on 16 vCPUs (Intel Xeon).", "Together these used 27 vCPU-minutes."]}}